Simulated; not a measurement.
{"step": "NiI* → Ni* + I*", "face": "δ-Ni₂Si(100)", "about": "Part of a network of reactions for the thermal atomic layer deposition of Ni2Si on itself. The slab was cut from the crystal at rev-vdW-DF2's lattice (a = 5.016, b = 3.715, c = 7.040 Å), and is 6.9 Å thick, with its lowest 44% of atoms held and Ni outermost. In rev-vdW-DF2 it had the lowest surface energy, by only 1 to 3%, of 57 endings of 9 low-index faces that aren't polar, each in its smallest cell, at chemical potentials midway between those of the film's equilibria with its two neighbouring solids. In rev-vdW-DF2's tests of this slab with Cl, CO and an adatom, a finer k-mesh than the energies' moved an energy of adsorption by up to 0.007 eV (0.5%), a wider cell (where the site was the same) by 0.009 eV (0.7%), and more held layers by 0.07 eV (5.0%), where the percentages are of those energies' mean size. The film is taken to be this form of the crystal, though it may grow in another, or be amorphous.", "method": "Plane-wave PAW DFT in our DFT code. rev-vdW-DF2 made the structures and vibrations, from starts that learned potentials proposed, and r²SCAN+rVV10, optB88-vdW and RPBE are single points on those structures. optB88-vdW is close kin to rev-vdW-DF2, so their agreement shows little, and RPBE has no dispersion, so it binds large fragments too weakly. A star marks what is adsorbed. Each fragment is alone in its cell on a clean face, where a film that grows is crowded and rough. Energies are electronic, with no zero-point energy unless they say so. The slab is Ni48Si24, with its lowest 32 atoms held, in a cell of 1.05 nm² by 22.5 Å, with a dipole correction. Its k-mesh is 2×2 shifted for structures and 3×3 for energies, which are extrapolated from a Gaussian smearing of 0.2 eV. Each energy had a search for lower electronic states. rev-vdW-DF2's also tested for a magnet, and the other methods have spin only where it found one. Wavenumbers are with the slab held still, so by the reduced mass the stretch of a bond to one of its atoms is too low, by up to about half where that atom is much the lighter. Reactants and products are each at their lowest found, and apart, from runs that aren't among those timed here. Atoms count as bonded within 1.22 times the sum of their covalent radii plus 0.1 Å, and hollows of different stacking aren't told apart.", "search": "The learned potential PET-MAD began 18 scans and 40 guesses with the bonds half made, and refined the lowest, which it also tried at 24 other places. Another learned potential climbed from 32 copies of the lowest tops. DFT tried 3 of the lowest paths, and a lower one may exist. Moves between sites and conformers are taken to be faster than the step. One calculator jumped between all these structures, which is the likely cause of any warning on its trajectory's energy.", "known_errors": ["Against 15 barriers of small molecules on Ru, Rh, Ir and NiAl, derived from measurements (three are those of functionals that match molecular beams, one of them RPBE), the mean absolute error was 0.41 eV (46% of the mean size) in rev-vdW-DF2, 0.50 (55%) in r²SCAN+rVV10, 0.35 (39%) in optB88-vdW and 0.16 (18%) in RPBE. On average rev-vdW-DF2 put the 7 from the gas 0.56 eV (77%) too low, the 5 splittings on the surface 0.29 eV (31%) too low and the 3 recombinations 0.28 eV (22%) too high. In rev-vdW-DF2, 29 differences between them of over 0.2 eV (0.87 on average) were 58% off, and 86% had the right sign. So rev-vdW-DF2 missed our pass mark (0.2 eV and 25%, with differences under 50% off and 85% right in sign). RPBE met it. Trends between faces are barely tested. No measured case had a halogen, a precursor or a large ligand, or was on Mo or a silicide.", "In all 26 whole reactions that were checked against tabulated enthalpies (of metal halides, carbonyls and RuO₄), all four methods put the way from the gaseous precursor to the film too far uphill, by a mean 1.6 to 1.9 eV a molecule (47% to 57% of the mean size). Their spread doesn't show this error, and how it's shared among the steps is unknown.", "A random 162 steps were searched again on PET-MAD alone, about three times as hard and from another seed. In rev-vdW-DF2 its top was over 0.1 eV lower (about 14% of a typical barrier) in 24, and that much higher in 11. Only 10 of the lower ones were converged saddles that lead to the products, and those were at most 0.5 eV lower.", "As a test of the program alone, VASP made r²SCAN+rVV10 single points on the same structures for 1099 steps of smaller fragments without spin. Its barriers differed from our DFT code's by a mean 0.004 eV (0.6% of their mean size), and by at most 0.03."], "outcome": "In DFT a rough band between a minimum of the reactants and one of the products showed no saddle above both, so the top is the highest minimum on it.", "top_above_the_reactants_eV": {"rev-vdW-DF2": 0.67, "r²SCAN+rVV10": 0.74, "optB88-vdW": 0.69, "RPBE": 0.67, "range": "0.07 eV, 10% of their mean size (0.07 eV without RPBE)"}, "reaction_energy_eV": {"rev-vdW-DF2": 0.21, "r²SCAN+rVV10": 0.28, "optB88-vdW": 0.15, "RPBE": 0.17, "range": "0.13 eV, 64% of their mean size (0.13 eV without RPBE)", "signs": "agree"}, "rates": {"about": "By transition-state theory, at kT/h over the highest in free energy of the top and the two sides, with no tunnelling, diffusion or count of equivalent paths. Where two fragments meet, a constant is per site, and is to be multiplied by both coverages. The adsorbate's atoms vibrate harmonically on a rigid slab, with imaginary modes and those under 50 cm⁻¹ raised to that, which understates the entropy of what is loosely bound.", "°C": [200, 300, 400], "forward": {"rev-vdW-DF2_zero_point_change_to_the_top_eV": 0.0, "rev-vdW-DF2_prefactor_over_the_top_at_300_°C_per_s": "2.2e+13", "log10_rate_constant_per_s": {"rev-vdW-DF2": [6.2, 7.5, 8.5], "r²SCAN+rVV10": [5.4, 6.8, 7.9], "optB88-vdW": [6.0, 7.3, 8.3], "RPBE": [6.1, 7.5, 8.4], "range": [0.8, 0.7, 0.6], "range_without_RPBE": [0.8, 0.7, 0.6]}}, "backward": {"rev-vdW-DF2_zero_point_change_to_the_top_eV": -0.01, "rev-vdW-DF2_prefactor_over_the_top_at_300_°C_per_s": "3.2e+13", "log10_rate_constant_per_s": {"rev-vdW-DF2": [8.6, 9.6, 10.2], "r²SCAN+rVV10": [8.5, 9.5, 10.1], "optB88-vdW": [7.8, 8.9, 9.6], "RPBE": [8.2, 9.2, 9.9], "range": [0.8, 0.7, 0.6], "range_without_RPBE": [0.8, 0.7, 0.6]}}}, "in_rev-vdW-DF2": {"apart": {"NiI*": "Ni to 2 Ni and 2 Si; I to 2 Ni", "Ni*": "Ni to 4 Ni and 3 Si", "I*": "I to 2 Ni"}, "along_the_path": {"before": {"eV_against_the_top_on_the_structures_mesh": 0.0, "parting_Ni1–I2_Å": 2.67, "bonded": "Ni to 4 Ni and 2 Si; I to 2 Ni and 1 Si"}, "top": {"eV_against_the_top_on_the_structures_mesh": 0.0, "parting_Ni1–I2_Å": 2.67, "bonded": "Ni to 4 Ni and 2 Si; I to 2 Ni and 1 Si"}, "after": {"eV_against_the_top_on_the_structures_mesh": -0.35, "parting_Ni1–I2_Å": 4.53, "bonded": "Ni to 4 Ni and 3 Si; I to 2 Ni"}}, "at_the_top": {"bonds_to_the_slab_Å": {"Ni1–Si(s)": [2.34, 2.34], "Ni1–Ni(s)": [2.45, 2.53, 2.53, 2.69], "I2–Ni(s)": [2.83, 2.88], "I2–Si(s)": [3.04]}, "own_bonds_Å": {"Ni1–I2": 2.67}, "bader_charge_e": -0.25, "bader_charges_e": {"Ni1": -0.03, "I2": -0.23}, "work_function_eV": {"clean": 4.95, "with_it": 4.84}, "d_band_centre_of_the_bonded_atoms_when_clean_eV": -1.59, "largest_move_of_a_slab_atom_Å": 0.59, "wavenumbers_cm-1": "6i 30 79 131 170 184", "structure_Å": "Ni1 0.00 0.00 0.43; I2 -1.54 -1.68 1.81; Ni(s) -0.20 -0.21 -2.00; Ni(s) 1.45 1.53 -1.22; Si(s) 2.05 -0.61 -0.52; Si(s) -0.72 2.01 -0.52; Ni(s) 0.41 -2.23 -0.68; Ni(s) -2.25 0.29 -0.69; Si(s) -1.80 -1.90 -1.22; Ni(s) -3.82 -1.61 0.04; Ni(s) -1.40 -3.90 0.05"}}, "notes": ["Another path has a saddle in rev-vdW-DF2, at +0.05 eV from this top."], "run_times": ["a search for a fragment's poses with the learned potential PET-MAD (74 atoms): 113 s on 16 vCPUs (AMD EPYC).", "a search for a step's saddles with the learned potential PET-MAD (74 atoms): 783 s on 16 vCPUs (AMD EPYC).", "rev-vdW-DF2 search for a saddle and its ends in our DFT code, with the learned potential PET-MAD choosing the steps (74 atoms): 1,453 s on 16 vCPUs (Intel Xeon).", "rev-vdW-DF2 relaxation of a slab in our DFT code (72 atoms): 23 s on 16 vCPUs (AMD EPYC).", "rev-vdW-DF2 single point on a slab in our DFT code, with a search for lower electronic states, 3 runs (72 to 74 atoms): 21 to 338 s each on 16 vCPUs (AMD EPYC, Intel Xeon).", "r²SCAN+rVV10 single point on a slab in our DFT code, with a search for lower electronic states, 2 runs (72 to 74 atoms): 89 to 121 s each on 16 vCPUs (AMD EPYC).", "optB88-vdW single point on a slab in our DFT code, with a search for lower electronic states, 2 runs (72 to 74 atoms): 32 to 120 s each on 16 vCPUs (AMD EPYC).", "RPBE single point on a slab in our DFT code, with a search for lower electronic states, 2 runs (72 to 74 atoms): 26 to 133 s each on 16 vCPUs (AMD EPYC, Intel Xeon).", "searches for saddles and their ends with a learned potential, and not DFT (74 atoms): 6 s on one shared H100.", "rev-vdW-DF2 force constants of an adsorbate by finite differences in our DFT code (74 atoms): 152 s on 16 vCPUs (AMD EPYC)."]}